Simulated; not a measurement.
{"property": "capture of carriers at a defect's level", "host": "α-quartz SiO₂", "formula": "SiO2", "space_group": "P3_221", "defect": "C on a site of Si next to Sn on a site of Si", "symbol": "C_Si–Sn_Si", "level": "(-1/-2)", "method": "Every value is calculated by DFT, and not measured, in our plane-wave PAW DFT code. Each is under its method's name: the screened hybrid HSE06; DD-r²SCAN, which is r²SCAN with a share of 1/ε∞ = 0.417 of unscreened exact exchange; the middle-range hybrid HISS; or plain r²SCAN, whose gap is too narrow. The cell has 144 sites, on r²SCAN's lattice, with one mean-value k-point and smooth cutoffs centred on 510 eV (HSE06 and HISS) and 540 eV (DD-r²SCAN and r²SCAN). Each charge's start came from a search of many sites, shapes and spins in r²SCAN and HSE06, on an earlier build. HSE06 relaxed those starts. To find two states that a downhill path joins, one charge's structure is then given the other charge and relaxed. Each method relaxed both states at those spins, and followed each along the line through the minima, with closed shells kept unpolarised. Lower electronic states were searched for at both minima's structures, and not at the other points. The points take a looser SCF tolerance than the default, which moved a test's energy by under 0.2 meV. Where the carrier leaves its orbital on the defect, the difference of the two curves is extended as a straight line. Levels have Kumagai and Oba's correction (Phys. Rev. B 89, 195205), and count from that method's own band edges. The ions beyond the cell are added, as a second vibration that a point charge displaces, to the relaxation energies, Huang–Rhys factors, light, barriers and cross-sections. Cross-sections follow Alkauskas, Yan and Van de Walle (Phys. Rev. B 90, 075202), on each method's anharmonic curves. All take HSE06's electron–phonon coupling with the bands within 26 meV of the edge, uncorrected for the cell's charge, and a point charge's Sommerfeld factor at HSE06's harmonic mean mass. That analysis is by our own code. There is no spin–orbit coupling, dispersion term, vibrational entropy or narrowing of the gap by vibrations.", "lab_check": {"result": "This kind missed most of the marks that were set before it was compared with measurements. Only its levels passed. The figures are HSE06's, mostly for Si, Ge and GaN, and no gate oxide or silicon nitride was checked.", "levels": "Passed in HSE06 and DD-r²SCAN, and missed in the other two. 55 of 57 were found, and missed by 0.13 eV on average (10% of the gap), and by up to 0.67. DD-r²SCAN's missed by 0.13, HISS's by 0.18 and r²SCAN's by 0.28. Differences within a host missed by 0.14 eV, which is 90% of their mean size, though those over 0.2 eV had the right sign in 93% of pairs. The only three in oxides (Ga₂O₃ and ZnO) were all about 0.4 eV too shallow (34 to 71% of their depth). HSE06's gaps of GaN and AlN are 8% too narrow, and the other hybrids' 5 to 16% too wide. Oxides' gaps may be further off.", "relaxation_energies": "Missed. 20 were too large by 0.17 eV on average (53% of the measured mean), as an offset and not a factor, and the other hybrids' were larger still. In GaN about 0.07 eV of that comes from how the measured ones are defined. Changes within a host were good to 28%, and those over 0.1 eV had the right sign in 96% of pairs. Ten phonon energies were 37% too low, largely as they leave out the ions beyond the cell.", "light": "Missed. All 16 energies were too low, by 0.45 eV on average (17%; DD-r²SCAN's missed by 12% and HISS's by 11%) and by up to 1.3 in ZnO, though changes over 0.2 eV within a host all had the right sign. Ten widths in GaN were within 11% on average, but their order was unreliable.", "cross_sections": "Missed badly. 30 of 44 got a value. The 16 that release under three times their relaxation energy were off by a median factor of 10, and by up to 10⁵. The other 14 were off by a median factor of about 6,000, and by up to 10¹⁰ or more, nearly all too low, as were all 7 at attractive centres.", "barriers": "Missed. The cross-sections' own had a value for only 11, which missed by 0.02 eV on average, or as much as their size. Of the 16 classical barriers on the curves, 8 were under 0.1 eV, and the rest were 0.12 to 2.3 eV. So a high barrier or a small cross-section here doesn't show that the real capture is slow."}, "known_error": "A random sample, of 69 levels of 25 defects, was repeated in HSE06 in a cell about twice as large, at one k-point. In gaps over 2 eV the levels moved by 0.3% of the gap on average, the relaxation energies by 1.5% of their mean and the barriers by 5% of theirs. In narrower gaps those were 1.3%, 7% and 27%, the last mostly in a few cases. Cross-sections typically moved under twofold, but at worst by over 10⁵ (in Ge). By the later, fuller set of those repeats, about one in nine distances between the minima, and one in seven Huang–Rhys factors, moved by 10% or more. Searching 26 crossings in all coordinates changed their barriers by about 20% of their mean, and lowered 5 by over 0.1 eV. In a small cell, VASP's HSE06 repeated 172 sums of the two relaxation energies to 0.3% of their mean in the wider gaps, and to 0.5% in the narrower. In one more it ended in another electronic state, and was 55% higher. A barrier that rests on an extended curve is rough. Searching 61 defects again, with three times the random moves, found a lower state at 7 of their 183 stable charges (4%).", "definitions": "Q is the mass-weighted distance along the straight line from the higher charge's minimum (x = 0) to the lower's (x = 1). A charge's relaxation energy is its energy at the other's structure above its own minimum. Its phonon energy is from the cell's curvature along Q about that minimum, and its Huang–Rhys factor counts the phonons in its relaxation. A barrier on the curves is the least classical energy at which the two states meet, with the carrier at its band's edge. Tunnelling or a crossing off the line can make a real activation energy far lower, and a repulsive centre's field adds to it. Marcus's is (released − λ)²/4λ, for the mean relaxation energy λ, where the two are within twofold. A capture is inverted if it releases more than the final charge's relaxation energy. Light's energies are vertical ones, between the level and that band's edge. They're given where they lie in the gap and both charges keep the carrier on the defect, and don't show that it glows. A width is at half height, for a Gaussian. It takes one vibration along the line for all those in the cell, and so is narrower than they would give wherever soft and stiff ones both take part. A cross-section is for direct capture by many phonons alone, into one final structure, and is the coefficient over √(3kT/m), with the density-of-states mass. It leaves out capture through excited or hydrogen-like states, other vibrations, Auger capture and light, so a real one can be far larger. The carrier is taken to be in its band, though many oxides trap holes by themselves. A host's atom between the sites, with an empty site beside it, has sometimes just swung aside by about 1 Å, with its bonds whole. A small v is a vacancy.", "notes_with_values_in_HSE06_unless_they_name_another_method": ["Some of these results are doubtful; see the notes after them."], "band_gap_eV": {"HSE06": 7.82, "DD-r²SCAN": 10.58, "HISS": 8.97, "r²SCAN": 6.61}, "level_above_valence_band_eV": {"HSE06": 6.3, "DD-r²SCAN": 8.21, "HISS": 7.13, "r²SCAN": 5.38}, "distance_between_the_minima_u½Å": {"HSE06": 4.15, "DD-r²SCAN": 4.26, "HISS": 4.27, "r²SCAN": 4.15}, "longest_move_of_an_atom_Å": {"HSE06": 0.38, "DD-r²SCAN": 0.38, "HISS": 0.38, "r²SCAN": 0.38}, "part_of_each_relaxation_energy_from_ions_beyond_the_cell_eV": 0.33, "states": [{"charge": -1, "net_spin_μB": 1, "structure_in_HSE06": "One O lies between the sites, with 1 C at 1.32 Å, 1 Sn at 2.12 Å and 3 O at 2.20 to 2.29 Å. One C lies 0.35 Å from a 4-fold site of Si, with 4 O at 1.32 to 1.42 Å. One Sn lies 0.47 Å from a 4-fold site of Si, with 4 O at 1.99 to 2.12 Å. A 2-fold site of O is empty, 1.04 Å from the O, 1.88 Å from the C and 1.18 Å from the Sn.", "relaxation_energy_eV": {"HSE06": 1.5, "DD-r²SCAN": 1.62, "HISS": 1.61, "r²SCAN": 1.43}, "phonon_energy_meV": {"HSE06": 24, "DD-r²SCAN": 25, "HISS": 24, "r²SCAN": 23}, "Huang_Rhys_factor": {"HSE06": 51.0, "DD-r²SCAN": 55.0, "HISS": 55.0, "r²SCAN": 51.0}}, {"charge": -2, "net_spin_μB": 0, "structure_in_HSE06": "One O lies between the sites, with 1 C at 1.27 Å, 3 O at 2.19 to 2.33 Å and 1 Sn at 2.36 Å. One C lies 0.50 Å from a 4-fold site of Si, with 4 O at 1.27 to 1.47 Å. One Sn lies 0.64 Å from a 4-fold site of Si, with 4 O at 2.08 to 2.36 Å. A 2-fold site of O is empty, 1.38 Å from the O, 2.00 Å from the C and 1.09 Å from the Sn.", "relaxation_energy_eV": {"HSE06": 1.53, "DD-r²SCAN": 1.66, "HISS": 1.66, "r²SCAN": 1.44}, "phonon_energy_meV": {"HSE06": 24, "DD-r²SCAN": 25, "HISS": 25, "r²SCAN": 24}, "Huang_Rhys_factor": {"HSE06": 51.0, "DD-r²SCAN": 56.0, "HISS": 56.0, "r²SCAN": 49.0}}], "electron_capture": {"reaction": "C_Si–Sn_Si(-1) + e⁻ → C_Si–Sn_Si(-2)", "centre": "repulsive", "energy_released_eV": {"HSE06": 1.53, "DD-r²SCAN": 2.37, "HISS": 1.84, "r²SCAN": 1.23}, "barrier_on_the_curves_eV": {"HSE06": 0.0, "DD-r²SCAN": 0.09, "HISS": 0.01, "r²SCAN": 0.01}, "Marcus's_barrier_eV": {"HSE06": 0.0, "DD-r²SCAN": 0.08, "HISS": 0.01, "r²SCAN": 0.01}, "emitted_light_eV": {"DD-r²SCAN": 0.72, "HISS": 0.19}, "absorbed_light_that_frees_the_carrier_eV": {"HSE06": 3.03, "DD-r²SCAN": 4.0, "HISS": 3.46, "r²SCAN": 2.66}, "doubts_on_the_cross_section": "A point charge overstates the repulsion of so heavy or weakly screened a carrier.", "direct_multiphonon_cross_section_at_300_K_cm²": {"HSE06": 2e-18, "DD-r²SCAN": 2.6e-19, "HISS": 1.8e-18, "r²SCAN": 1.5e-18}, "its_range_among_the_hybrids_in_decades": 0.9, "in_HSE06": {"coupling_eV_per_u½Å": 0.049, "coupling_taken_at": "C_Si–Sn_Si(-2)", "Sommerfeld_factor_at_300_K": 3.5e-05, "coefficient_at_300_K_cm³_per_s": 3.3e-11, "cross_section_cm²": {"150 K": 1e-19, "450 K": 7.2e-18}, "its_activation_energy_near_300_K_eV": 0.09}}, "hole_capture": {"reaction": "C_Si–Sn_Si(-2) + h⁺ → C_Si–Sn_Si(-1)", "centre": "attractive", "energy_released_eV": {"HSE06": 6.3, "DD-r²SCAN": 8.21, "HISS": 7.13, "r²SCAN": 5.38}, "barrier_rests_on_an_extended_curve_in": "r²SCAN", "barrier_on_the_curves_eV": {"HSE06": "over 2.5", "DD-r²SCAN": "over 2.5", "HISS": "over 2.5", "r²SCAN": "over 2.5"}, "Marcus's_barrier_eV": {"HSE06": "over 2.5", "DD-r²SCAN": "over 2.5", "HISS": "over 2.5", "r²SCAN": "over 2.5"}, "emitted_light_eV": {"HSE06": 4.79, "DD-r²SCAN": 6.58, "HISS": 5.52, "r²SCAN": 3.95}, "its_width_at_0_K_eV": {"HSE06": 0.61, "DD-r²SCAN": 0.62, "HISS": 0.62, "r²SCAN": 0.6}, "absorbed_light_that_frees_the_carrier_eV": {"DD-r²SCAN": 9.86, "HISS": 8.79}, "doubts_on_the_cross_section": "In HSE06 the capture releases over three times its relaxation energy, where one vibration gives far too little, and other routes usually take over. The coupling along the line is very weak, as it is where symmetry forbids it, so other vibrations, or a band just past the edge, may carry the capture. An attractive centre often captures much faster through its hydrogen-like states.", "direct_multiphonon_cross_section_at_300_K_cm²": {"HSE06": "under 1e-24", "DD-r²SCAN": "under 1e-24", "HISS": "under 1e-24", "r²SCAN": "under 1e-24"}, "in_HSE06": {"coupling_eV_per_u½Å": 0.0028, "coupling_taken_at": "C_Si–Sn_Si(-1)", "Sommerfeld_factor_at_300_K": 130.0}}, "agreement_between_methods": {"the_level_lies": {"in the gap's upper half": "HSE06, DD-r²SCAN, HISS and r²SCAN"}, "the_lower_barrier_on_the_curves_is": {"the electron's": "HSE06, DD-r²SCAN, HISS and r²SCAN"}, "the_electron's_capture_is": {"not inverted": "HSE06 and r²SCAN", "inverted": "DD-r²SCAN and HISS"}, "the_hole's_capture_is": {"inverted": "HSE06, DD-r²SCAN, HISS and r²SCAN"}, "range_of_λ_among_the_hybrids_as_percent_of_its_mean": 8}, "atoms_in_HSE06": {"orbital_that_takes_the_carrier": "By Löwdin's projections at x = 0.5 and one k-point, which can make like atoms differ, it has 53% on Sn1 (mostly s), 15% on O7 (mostly p) and 15% on O1 (mostly p), and 1% on the half of the atoms that is furthest from the defect.", "bonds_and_near_distances_that_change_most_Å_from_-1_to_-2": ["O1–Sn1 2.119 → 2.358", "O7–Sn1 2.063 → 2.228", "O5–Sn1 1.985 → 2.082", "O6–Sn1 1.994 → 2.090", "O4–C1 1.418 → 1.475", "O1–C1 1.317 → 1.266"], "columns": "atom | place at x = 0, in Å from the defect's middle | move to x = 1, in Å | moments at x = 0 and 1, in μB | Bader charges likewise", "nearest_atoms": ["O1 | -0.59 -0.05 0.40 | -0.06 -0.06 0.37 | 0.16 0.00 | -1.24 -1.32", "C1 | -0.22 1.05 1.02 | -0.03 -0.03 0.17 | 0.01 0.00 | 2.29 2.27", "Sn1 | 0.75 -0.87 -1.02 | -0.14 0.10 -0.09 | 0.46 0.00 | 2.03 1.51", "O2 | -0.88 1.12 2.25 | -0.01 0.23 0.15 | 0.02 0.00 | -1.42 -1.43", "O3 | 1.17 1.12 1.29 | -0.01 0.03 0.13 | 0.01 0.00 | -1.43 -1.43", "O4 | -0.48 2.24 0.30 | 0.00 -0.07 0.01 | 0.00 0.00 | -1.43 -1.43", "O5 | 1.94 -1.80 0.27 | -0.04 0.05 -0.08 | 0.02 0.00 | -1.54 -1.57", "O6 | -0.26 -2.48 -1.61 | -0.03 -0.12 0.09 | 0.04 0.00 | -1.53 -1.57", "O7 | 2.19 -0.76 -2.50 | 0.10 -0.10 -0.08 | 0.17 0.00 | -1.50 -1.59"]}, "curves_in_HSE06": {"columns": "x | Q in u½Å | the cell's energy in eV above its own minimum, of C_Si–Sn_Si(-1) | of C_Si–Sn_Si(-2). Brackets mark a point that the curve leaves out, as one charge's electrons are changing their state there or before it, and a dash one that wasn't obtained.", "points": ["-1.65 | -6.85 | 2.540 | (5.202)", "-1.14 | -4.74 | 1.356 | (4.027)", "-0.72 | -2.99 | 0.582 | 3.013", "-0.34 | -1.42 | 0.136 | 2.032", "0.00 | 0.00 | 0.000 | 1.194", "0.25 | 1.04 | 0.075 | 0.687", "0.50 | 2.07 | 0.298 | 0.309", "0.75 | 3.11 | 0.666 | 0.077", "1.00 | 4.15 | 1.170 | 0.000", "1.34 | 5.54 | 2.043 | 0.138", "1.70 | 7.06 | 3.219 | 0.593", "2.09 | 8.65 | 4.665 | 1.390", "2.50 | 10.36 | 6.421 | 2.590"]}, "host_crystal": {"primitive_cell_Å": ["4.9192 0.0000 0.0000", "-2.4596 4.2602 0.0000", "0.0000 0.0000 5.4160"], "supercell_matrix": [[-2, 1, 0], [-2, -3, 0], [2, 1, 2]], "nearest_image_Å": 13, "means_over_directions_in_r²SCAN": {"optical_permittivity": 2.4, "static_permittivity": 4.5, "mean_longitudinal_optical_phonon_meV": 124}, "masses_of_one_band_and_valley_in_HSE06": {"electron": {"density_of_states": 0.49, "harmonic_mean": 0.49}, "hole": {"density_of_states": 4.2, "harmonic_mean": 3.0}}}, "notes_on_the_results": {"notes_with_values_in_HSE06_unless_they_name_another_method": ["This C_Si–Sn_Si(-2) lies 0.42 eV above the lowest that was found at that charge, and so is metastable. The level between the two charges' lowest states is at 5.87 eV from the valence band's edge.", "A level that involves a strongly relaxed state can depend on the cell. "]}, "run_times": ["HSE06 relaxation and search for lower electronic states in our DFT code, 4 runs (144 atoms): 18 to 53 s each on one H100.", "HSE06 in our DFT code: both charges' relaxations, the points of both curves, and the searches for lower electronic states (144 atoms): 124 s on one H100.", "HSE06 relaxation of the perfect supercell, and band edges in the primitive cell, in our DFT code (144 atoms): 15 s on one H200.", "HSE06 electron–phonon couplings with the band edges in our DFT code (144 atoms): 112 s on one H100.", "DD-r²SCAN in our DFT code: both charges' relaxations, the points of both curves, and the searches for lower electronic states (144 atoms): 182 s on one H100.", "DD-r²SCAN relaxation of the perfect supercell, and band edges in the primitive cell, in our DFT code (144 atoms): 14 s on one H200.", "HISS in our DFT code: both charges' relaxations, the points of both curves, and the searches for lower electronic states (144 atoms): 174 s on one H100.", "HISS relaxation of the perfect supercell, and band edges in the primitive cell, in our DFT code (144 atoms): 24 s on one H200.", "r²SCAN in our DFT code: both charges' relaxations, the points of both curves, and the searches for lower electronic states (144 atoms): 533 s on 32 vCPUs (AMD EPYC 9755).", "r²SCAN relaxation of the perfect supercell, and band edges in the primitive cell, in our DFT code (144 atoms): 10 s on 32 vCPUs (AMD EPYC)."]}